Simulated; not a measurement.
{"formula": "Np2ZrS6", "space_group": "C2/m", "property": "magnetic ground state among collinear orders", "method": {"name": "r²SCAN+rVV10", "program": "dft", "known_error": "On compounds of Ce, Yb and the actinides in our tests, it told rightly whether a magnet has a net moment or is an antiferromagnet in 29 of 41, and gave moments to 30 of 43 that have no magnetic order."}, "notes": ["The moments are spins alone, and a site's is that within a sphere whose radius is about 0.4 of its atom's shortest bond.", "A label such as S1 counts that element's sites, in the structure's order.", "The values with spin–orbit coupling rest on a further run, with no atom moved and the spins started along c. All the others leave it out. A small change in an actinide's spin doesn't show that the coupling matters little.", "A partly filled 5f shell has several states in r²SCAN, and a calculation can end in one that is up to 0.1 eV per atom above the lowest, with another gap and another ranking of the magnetic orders.", "The moments on neptunium are the spins alone, without the orbital moment, which opposes the spin and is usually as large or larger. The real moments on neptunium, and their order, may be quite different, or they may vanish.", "r²SCAN puts the filled 5f levels of neptunium too high and the empty ones too low, so the real gap may be much wider than r²SCAN's."], "caution": "Some of these results are doubtful; see the notes after them.", "structure": {"cell": {"a": 15.441, "b": 3.957, "c": 7.005, "beta": 90.8}, "sites": [["Np", "4i", 0.3108, 0, 0.7289], ["Zr", "2a", 0, 0, 0], ["S", "4i", 0.1653, 0, -0.0023], ["S", "4i", 0.1616, 0, 0.5177], ["S", "4i", 0.4867, 0, 0.7603]], "relaxed_in": "r²SCAN+rVV10", "starting_structure": "a calculated one from the Alexandria database"}, "values": {"magnetic_order": "antiferromagnetic", "kind_of_order_is_decided_in_this_method": false, "net_moment_μB_per_formula_unit": 0.0, "site_moments_μB": {"Np": [2.92, -2.92], "S1": [0.03, -0.03], "S2": [0.1, -0.1], "S3": [0.03, -0.03]}, "with_spin_orbit": {"sizes_of_spin_moments_μB": {"Np": 2.76}}, "without_it_on_the_same_k_points": {"sizes_of_spin_moments_μB": {"Np": 2.92}}, "list_of_orders": [{"order": "the ground state's order (spins opposed in none of the Np–Np pairs at 3.96 Å, none at 4.19 Å, all at 4.70 Å and none at 6.70 Å)", "energy_meV_per_magnetic_atom": -0.5}, {"order": "spins opposed in none of the Np–Np pairs at 3.96 Å, none at 4.19 Å, none at 4.70 Å and all at 6.70 Å", "energy_meV_per_magnetic_atom": -0.4}, {"order": "parallel spins", "energy_meV_per_magnetic_atom": 0}, {"order": "spins opposed in none of the Np–Np pairs at 3.96 Å, none at 4.19 Å, all at 4.70 Å and all at 6.70 Å", "energy_meV_per_magnetic_atom": 0.3}, {"order": "spins opposed in all of the Np–Np pairs at 3.96 Å, half at 4.19 Å, half at 4.70 Å and all at 6.70 Å", "energy_meV_per_magnetic_atom": 21}]}, "ground_state": {"method": "r²SCAN+rVV10", "program": "dft", "energy_above_hull_meV_per_atom": 88}, "notes_on_the_results": {"notes": ["By their coarse meshes of k-points, the list's energies can be several meV off.", "The crystal's relaxation moved far from the starting structure.", "The crystal's strongest bonds, judged by their lengths, formed layers before its relaxation, and now form a three-dimensional network.", "The magnetic order is undecided, since the lowest states are too close to rank with confidence. One of them has a net moment of 6.0 μB per formula unit, and the values are for another. Spins are parallel out to 4.19 Å, and opposed in all of the Np–Np pairs at 4.70 Å and in none at 6.70 Å. The spins form (001) layers 3.2 to 3.8 Å apart, two up and two down.", "This is the lowest state found from 26 collinear starts. The list's distances and energies, per Np, are from rougher runs with fewer k-points, on one structure close to the final one. With the two compared states relaxed and with the full k-points, this state lies 0.5 meV per Np below parallel spins. The gap depends on the order: in r²SCAN+rVV10 and on the same k-points, another state, with a net moment of 6.0 μB per formula unit, has a gap that is 0.16 eV narrower. The list leaves out further states, from +18.0 up."]}}